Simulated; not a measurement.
{"formula": "MnCo4Ge6", "space_group": "I-42m", "property": "magnetocrystalline anisotropy and orbital moments", "method": {"name": "r²SCAN with spin–orbit coupling, in the projected form, by second variation, summed by tetrahedra", "program": "dft", "known_error": "On 20 ferromagnetic metals in our tests, given their measured structures and orders, it had the measured easy direction for 16 and the anisotropy constant within a factor of two for 10, but another order can reverse its sign. r²SCAN has no unique form for spins that can tilt. On 60 random magnets with small cells, in the DFT code but with smearing, older PAW data and coarser k-meshes, the spin–orbit part in its multicollinear form, which we trust less, differed from the projected form's by a median of 21%, and had the other sign for 6. In the projected form, second variation came within 10% of self-consistent runs for 56 of the 58 of those that had both."}, "notes": ["The anisotropy field is 2K/M, the magnetic hardness is √(K/μ₀M²), and the bound on the energy product is for a coercivity as large as that field.", "The anisotropy is for 0 K, and includes the dipolar energy. We haven't tested the orbital moments against measurements.", "The remaining notes are on the crystal's structure and ground state.", "r²SCAN puts the magnetic metals Cr, Fe and Co too low in energy beside many of their compounds, so one that has been made can seem unstable, most of all where that element is among its competing phases.", "r²SCAN can give a metal moments that are too large, or that the real one lacks, and can choose the wrong order."], "caution": "The crystal's structure or ground state is in some doubt; see the notes after the results.", "structure": {"cell": {"a": 6.077, "c": 8.584}, "sites": [["Mn", "2a", 0, 0, 0], ["Co", "8i", 0.1829, 0.1829, 0.4226], ["Ge", "4c", 0, 0.5, 0], ["Ge", "8i", 0.1628, 0.1628, 0.7082]], "relaxed_in": "r²SCAN", "starting_structure": "a calculated one from the Alexandria database"}, "values": {"anisotropy_constant_MJ_per_m3": 0.22, "anisotropy_energy_meV_per_magnetic_atom": 0.22, "easy_axis": "c", "direction_is_clear_of_the_k_point_error": true, "anisotropy_field_T": 1.5, "magnetic_hardness_parameter": 1.43, "bound_on_the_energy_product_kJ_per_m3": 27, "spin_magnetisation_T": 0.37, "orbital_moments_μB": {"spins along c": {"Mn": 0.01, "Co": 0.008}, "spins along a": {"Mn": 0.01, "Co": 0.007}}}, "ground_state": {"method": "r²SCAN", "program": "dft", "energy_above_hull_meV_per_atom": 66, "magnetic_order": "ferromagnetic", "kind_of_order_is_decided_in_this_method": false}, "notes_on_the_results": {"notes": ["Spin–orbit coupling is added to the collinear state by second variation. In r²SCAN the spin moments within atomic spheres are Mn 4.27, Co 0.21 μB.", "The easy axis is c. Spins at right angles to it, along a, cost 0.221 meV per magnetic atom more, so K = 0.223 MJ/m³, to within about 0.019 from the k-points and how they are summed.", "In meV per magnetic atom, the energy along a less that along c is made of +0.227 from spin–orbit coupling in second variation with smearing, −0.003 from removing the smearing and −0.003 from the dipolar fields between the atoms (without a sample's shape). Half the change in each element's spin–orbit energy is Mn +0.085, Co +0.142, Ge −0.003. That splits what two elements cause together equally between them, and would add up to the first part if second order were exact.", "Orbital moments are means over a site's atoms, projected on orthogonalised (Löwdin) atomic orbitals, in second variation, and positive where parallel to the atom's spin.", "The dipolar part is summed over the spin density of the run without spin–orbit coupling. It leaves out each atom's field on itself, taking an atom to be all the points that lie nearest to it. With touching spheres as the atoms, it would be −0.001 meV per magnetic atom, in place of −0.003.", "In its projected form, r²SCAN sees the spin density only along the direction that is being tested, so a tilt of the spins away from that direction has no exchange field.", "The finest k-mesh has 5,832 points. The directions' energies are summed on it by tetrahedra, which have no smearing but converge more slowly with the k-mesh. The density, the spin and orbital moments and the elements' shares have a Gaussian smearing of 0.1 eV. The PAW data and the cutoff, of 561 eV, are the defaults of the DFT code.", "The remaining notes are on the crystal's structure and ground state.", "The magnetic order is undecided, since the lowest states are too close to rank with confidence."]}, "run_times": {"this_property": ["r²SCAN single point (11 atoms, 6×6×6 k-mesh, spin-polarised): 61 s on 4 vCPUs (Intel Xeon).", "NumPy and SciPy, dipolar sum over the spin density: 13 s on 4 vCPUs (Intel Xeon).", "r²SCAN single point with force-theorem magnetic anisotropy, continued from the converged state, 2 runs (11 atoms, 6×6×6 k-mesh, spin-polarised): 8.3 min (12×12×12 k-mesh for the non-self-consistent bands) and 22 min (18×18×18 k-mesh for the non-self-consistent bands) on 4 vCPUs (Intel Xeon).", "Together these used 2.1 vCPU-hours."]}}